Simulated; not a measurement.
{"formula": "Mg3SeS2", "space_group": "Immm", "property": "orbital make-up of the electronic states", "method": {"name": "r²SCAN, with Löwdin's projections of the states", "program": "our DFT code", "known_error": "In our tests on 61 crystals, our DFT code and VASP agreed within 0.05 eV on a centre and 1 point on a share nine times in ten, but another choice of orbitals often changes a share by 10 to 60% of itself, and typically moves a centre by 0.1 eV, or by 0.3 for an early metal's d and 0.7 for a metal's p."}, "notes": ["Our DFT code projects the states on free atoms' orbitals, made orthogonal by Löwdin's method, and our own script averages over energy, so counts and shares are approximate.", "A shell's centre is the mean energy of the middle 80% of its filled states, over all its element's atoms, and its marks are the means around their 10% and 90% points. Its count includes its share of the bonds, so a formally empty shell has one too.", "Energies are from the valence-band top, and states are counted down to −17 eV. A shell may have gaps between its marks, so its centre is a mean and needn't be a level. Weight in a distant band can pull a mark far out, and the centre too.", "The shares of the highest filled and the lowest empty state are means over any states that are degenerate with them. Those within 0.3 eV can differ, since a flatter band nearby can outweigh that state.", "These states are calculated without spin–orbit coupling, which would split Se 4p.", "The remaining notes are on the crystal's structure and ground state.", "The gap in r²SCAN is typically 20 to 30% too narrow, by our tests."], "caution": "Some of these results are doubtful; see the notes after them.", "values": {"filled_shells": {"Se 4p": {"electrons_per_atom": 5.4, "centre_eV": -1.99, "lower_mark_eV": -4.1, "upper_mark_eV": -0.5}, "S 3p": {"electrons_per_atom": 5.5, "centre_eV": -2.33, "lower_mark_eV": -4.2, "upper_mark_eV": -0.8}}, "shares_within_0.3_eV_of_the_valence_band_top_percent": {"Se 4p": 58, "S 3p": 40, "the rest": 2}, "shares_within_0.3_eV_of_the_conduction_band_bottom_percent": {"S 3p": 2, "Se 4p": 1, "the rest": 98}, "shares_of_the_highest_filled_state_percent": {"Se 4p": 81, "S 3p": 18, "the rest": 1}, "shares_of_the_lowest_empty_state_percent": {"the rest": 100}}, "structure": {"cell": {"a": 3.74, "b": 5.302, "c": 11.236}, "sites": [["Mg", "2a", 0, 0, 0], ["Mg", "4i", 0, 0, 0.3254], ["Se", "2d", 0.5, 0, 0.5], ["S", "4j", 0.5, 0, 0.1665]], "relaxed_in": "r²SCAN", "starting_structure": "a calculated one from the Alexandria database"}, "ground_state": {"method": "r²SCAN", "program": "our DFT code", "energy_above_hull_meV_per_atom": 15, "magnetic_order": "none"}, "notes_on_the_results": {"notes": ["The rest of the states lies in shells that aren't named, such as most elements' outer s, or in no orbital, as between the atoms. At the conduction-band bottom it is so large that the named shells are a poor description. Most metals' empty p shells aren't projected on, so their neighbours' counts and shares take in part of that weight."]}, "run_times": {"this_property": ["Our DFT code, r²SCAN single point with density of states (6 atoms, 7×7×7 k-mesh, 16×16×16 k-mesh for the density of states): 12 s on 16 vCPUs (AMD EPYC)."]}}